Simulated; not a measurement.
{"formula": "Y10Ge3Si3", "space_group": "P-62m", "property": "relaxed structure and formation energy", "method": {"name": "r²SCAN", "program": "dft", "known_error": "On alloys and other crystals with few anions or none in our tests, it missed measured formation enthalpies by 0.05 eV per atom and volumes by 1.5% on average. Its competing phases and elements may have used any of our builds. Put on one zero, their energies agreed within 0.13 meV per atom in nine of ten, but about one magnetic run in fifty ended in another state."}, "notes": ["A learned potential took the relaxation's first steps, and DFT finished it. No distortion of lower symmetry was looked for, except any that an order of spins or orbitals brings, so the crystal may be unstable against one.", "The hull is built from a list of measured and predicted phases of these elements, in the same method. Most of those were relaxed by a learned potential and then loosely by DFT, which in a few left the potential's cell as it was.", "In our tests the cohesive energies of 22 transition metals missed by 0.4 eV per atom on average, and a compound carries its elements' errors in proportion.", "The states at the Fermi level are averaged over about 0.1 eV.", "A label such as Y1 counts that element's sites, in the structure's order.", "The formation energy is relative to hcp Y (ferromagnetic in r²SCAN, unlike the real metal; the moments lower that metal by about 40 meV per Y atom), diamond Ge and diamond Si.", "Our list of phases has no other structure of this formula, so none was compared.", "The relaxed crystal is itself among the listed phases, one from the Materials Project."], "values": {"formation_energy_eV_per_atom": -0.856, "energy_above_hull_meV_per_atom": 0, "cohesive_energy_eV_per_atom": 5.03, "band_gap_eV": 0.0, "states_at_fermi_level_per_eV_per_atom": 0.5, "unenhanced_sommerfeld_coefficient_mJ_per_K2_per_mol_of_atoms": 1.19, "density_g_per_cm3": 4.95, "volume_Å3_per_atom": 24.97, "magnetic_order": "none", "dimensions_of_bonding": 3, "is_polar": false, "nearest_neighbours_Å": {"Y–Si": 2.91, "Y–Ge": 2.92}, "neighbours": {"Y1": "3 Ge (2 at 2.92 and 1 at 3.08 Å), 2 Si at 3.45 Å and 6 Y (2 at 3.57 and 4 at 3.65 Å)", "Y2": "3 Si (2 at 2.91 and 1 at 3.08 Å), 2 Ge at 3.45 Å and 6 Y (2 at 3.57 and 4 at 3.64 Å)", "Y3": "3 Si at 3.06 Å, 3 Ge at 3.07 Å and 8 Y (2 at 3.18 to 3.24 and 6 at 3.64 to 3.65 Å)", "Ge": "9 Y (7 at 2.92 to 3.08 and 2 at 3.45 Å)", "Si": "9 Y (7 at 2.91 to 3.08 and 2 at 3.45 Å)"}, "shortest_distances_of_other_pairs_Å": {"Ge–Si": 3.68}, "lowest_mixture_of_other_formulas": [{"formula": "Y5Ge3", "space_group": "P6_3/mcm", "share_of_atoms": 0.5, "formation_energy_eV_per_atom": -0.927, "structure_is_from": "the Materials Project"}, {"formula": "Y5Si3", "space_group": "P6_3/mcm", "share_of_atoms": 0.5, "formation_energy_eV_per_atom": -0.784, "structure_is_from": "the Materials Project"}], "energy_above_that_mixture_meV_per_atom": 0}, "structure": {"cell": {"a": 8.475, "c": 6.421}, "sites": [["Y", "3f", 0.2433, 0, 0], ["Y", "3g", 0.7569, 0, 0.5], ["Y", "4h", "1/3", "2/3", 0.2523], ["Ge", "3f", 0.6064, 0, 0], ["Si", "3g", 0.3934, 0, 0.5]], "relaxed_in": "r²SCAN", "before_relaxation": {"source": "a calculated one from the Materials Project", "space_group": "P-62m", "cell": {"a": 8.477, "c": 6.413}, "sites": [["Y", "3f", 0.2434, 0, 0], ["Y", "3g", 0.757, 0, 0.5], ["Y", "4h", "1/3", "2/3", 0.2521], ["Ge", "3f", 0.6066, 0, 0], ["Si", "3g", 0.3934, 0, 0.5]]}}, "notes_on_the_results": {"notes": ["No lower state came from starting with parallel or opposed spins."]}, "run_times": {"relaxation_and_ground_state": ["The learned potential PET-MAD, first guess at the structure, which DFT may not use (16 atoms): 24 s on 4 vCPUs (AMD EPYC).", "r²SCAN single point, 11 runs: from 21 s (16 atoms, 150 k-points, light settings) to 3.8 min (32 atoms, 75 k-points, spin-polarised, light settings) on 4 vCPUs, summing to 13 min.", "r²SCAN relaxation (16 atoms, 150 k-points, 4 steps): 18 s on 16 vCPUs (Intel Xeon).", "r²SCAN single point with band energies (16 atoms, 150 k-points, bands at 68 k-points): 42 s on 4 vCPUs (Intel Xeon 6975P-C).", "Together these used 63 vCPU-minutes."]}}